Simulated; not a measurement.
{"formula": "Ca3PdZn", "space_group": "P2_1/m", "property": "relaxed structure and formation energy", "method": {"name": "r²SCAN", "program": "dft", "known_error": "On alloys and other crystals with few anions or none in our tests, it missed measured formation enthalpies by 0.05 eV per atom and volumes by 1.5% on average. Its competing phases and elements may have used any of our builds. Put on one zero, their energies agreed within 0.13 meV per atom in nine of ten, but about one magnetic run in fifty ended in another state."}, "notes": ["A learned potential took the relaxation's first steps, and DFT finished it. No distortion of lower symmetry was looked for, except any that an order of spins or orbitals brings, so the crystal may be unstable against one.", "The hull is built from a list of measured and predicted phases of these elements, in the same method. Most of those were relaxed by a learned potential and then loosely by DFT, which in a few left the potential's cell as it was.", "In our tests the cohesive energies of 22 transition metals missed by 0.4 eV per atom on average, and a compound carries its elements' errors in proportion.", "The states at the Fermi level are averaged over about 0.1 eV.", "A label such as Ca1 counts that element's sites, in the structure's order.", "The formation energy is relative to fcc Ca, fcc Pd (ferromagnetic in r²SCAN, unlike the real metal; the moments lower that metal by about 10 meV per Pd atom) and hcp Zn.", "Our list of phases has no other structure of this formula, so none was compared."], "values": {"formation_energy_eV_per_atom": -0.398, "energy_above_hull_meV_per_atom": 36, "cohesive_energy_eV_per_atom": 2.76, "band_gap_eV": 0.0, "states_at_fermi_level_per_eV_per_atom": 0.64, "unenhanced_sommerfeld_coefficient_mJ_per_K2_per_mol_of_atoms": 1.52, "density_g_per_cm3": 3.55, "volume_Å3_per_atom": 27.35, "magnetic_order": "none", "dimensions_of_bonding": 3, "is_polar": false, "nearest_neighbours_Å": {"Zn–Zn": 2.45, "Ca–Pd": 3.0}, "neighbours": {"Ca1": "2 Pd at 3.07 Å, 3 Zn (1 at 3.19 and 2 at 3.21 Å) and 5 Ca (1 at 3.52, 2 at 3.81 and 2 at 3.82 Å)", "Ca2": "3 Pd (2 at 3.00 and 1 at 3.15 Å), 1 Zn at 3.07 Å and 7 Ca at 3.51 to 3.82 Å", "Ca3": "3 Pd (2 at 3.04 and 1 at 3.43 Å), 3 Zn (1 at 3.26 and 2 at 3.31 Å) and 6 Ca (2 at 3.71, 2 at 3.72 and 2 at 3.81 Å)", "Pd": "8 Ca at 3.00 to 3.43 Å", "Zn": "2 Zn at 2.45 Å (117° apart) and 7 Ca at 3.07 to 3.31 Å"}, "lowest_mixture_of_other_formulas": [{"formula": "Ca5Pd2", "space_group": "C2/c", "share_of_atoms": 0.7, "formation_energy_eV_per_atom": -0.484, "structure_is_from": "the Materials Project"}, {"formula": "CaZn2", "space_group": "Imma", "share_of_atoms": 0.3, "formation_energy_eV_per_atom": -0.318, "structure_is_from": "the Materials Project"}], "energy_above_that_mixture_meV_per_atom": 36}, "structure": {"cell": {"a": 8.139, "b": 4.167, "c": 8.609, "beta": 110.47}, "sites": [["Ca", "2e", 0.1035, 0.25, 0.2263], ["Ca", "2e", 0.3152, 0.25, 0.9328], ["Ca", "2e", 0.6256, 0.25, 0.4021], ["Pd", "2e", 0.6314, 0.25, 0.8028], ["Zn", "2e", 0.0509, 0.25, 0.5763]], "relaxed_in": "r²SCAN", "before_relaxation": {"source": "a calculated one from the Alexandria database", "space_group": "P2_1/m", "cell": {"a": 8.07, "b": 4.273, "c": 8.539, "beta": 110.72}, "sites": [["Ca", "2e", 0.0938, 0.25, 0.222], ["Ca", "2e", 0.3188, 0.25, 0.934], ["Ca", "2e", 0.6257, 0.25, 0.4036], ["Pd", "2e", 0.6386, 0.25, 0.8036], ["Zn", "2e", 0.0528, 0.25, 0.5773]]}}, "notes_on_the_results": {"notes": ["No lower state came from starting with parallel or opposed spins."]}, "run_times": {"relaxation_and_ground_state": ["The learned potential PET-MAD, first guess at the structure, which DFT may not use (10 atoms): 14 s on 4 vCPUs (AMD EPYC).", "r²SCAN single point, 2 runs (10 atoms): 12 s (120 k-points, light settings) and 33 s (36 k-points, spin-polarised) on 4 vCPUs (AMD EPYC).", "r²SCAN single point, 10 runs (10 atoms): from 12 s to 25 s (both of those: 120 k-points, spin-polarised, light settings) on 16 vCPUs (AMD EPYC), summing to 2.5 min.", "r²SCAN relaxation (10 atoms, 144 k-points, 5 steps): 13 s on 16 vCPUs (AMD EPYC).", "r²SCAN single point with band energies (10 atoms, 160 k-points, bands at 227 k-points): 15 s on 16 vCPUs (AMD EPYC).", "Together these used 52 vCPU-minutes."]}}